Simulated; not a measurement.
{"formula": "NaEuP4O12", "space_group": "P2_1/c", "property": "relaxed structure and formation energy", "method": {"name": "r²SCAN", "program": "dft", "known_error": "On oxides and halides in our tests, it missed measured formation enthalpies by 0.07 eV per atom and volumes by 1% on average. Its competing phases and elements may have used any of our builds. Put on one zero, their energies agreed within 0.13 meV per atom in nine of ten, but about one magnetic run in fifty ended in another state."}, "notes": ["A learned potential took the relaxation's first steps, and DFT finished it. No distortion of lower symmetry was looked for, except any that an order of spins or orbitals brings, so the crystal may be unstable against one.", "The hull is built from a list of measured and predicted phases of these elements, in the same method. Most of those were relaxed by a learned potential and then loosely by DFT, which in a few left the potential's cell as it was.", "A label such as P1 counts that element's sites, in the structure's order.", "The formation energy is relative to bcc Na, distorted bcc Eu (antiferromagnetic in r²SCAN), black P (measured enthalpies usually start from red P or else from white P, which lies higher) and O₂ molecules.", "Our list of phases has no other structure of this formula, so none was compared.", "r²SCAN puts Eu's filled 4f levels too high, which narrows the gap of a compound of divalent Eu or closes it, and its volume can be 5% too small. It also binds trivalent Eu too weakly, by about 0.6 eV for each Eu atom beyond its usual error, in our test against measurement.", "Beside the open 4f shell of trivalent Ce, Eu or Yb, the gap in r²SCAN usually opens at the 4f levels, and was 4 to 8 times too narrow in our tests on five oxides.", "r²SCAN can choose the wrong magnetic order, or give one to a crystal that really has none."], "caution": "Some of these results are doubtful; see the notes after them.", "values": {"formation_energy_eV_per_atom": -2.549, "energy_above_hull_meV_per_atom": 0, "cohesive_energy_eV_per_atom": 5.38, "band_gap_eV": 0.84, "gap_is_direct": true, "least_direct_gap_eV": 0.84, "density_g_per_cm3": 3.51, "volume_Å3_per_atom": 12.88, "magnetic_order": "ferromagnetic", "kind_of_order_is_decided_in_this_method": false, "net_moment_μB_per_formula_unit": 6.0, "dimensions_of_bonding": 3, "is_polar": false, "nearest_neighbours_Å": {"P–O": 1.48, "Eu–O": 2.36, "Na–O": 2.37}, "neighbours": {"Na": "9 O at 2.37 to 3.20 Å [1 more O at 3.33 Å]", "Eu": "8 O at 2.36 to 2.48 Å", "P1, P2, P3 and P4": "4 O at 1.48 to 1.61 Å", "O1, O2, O7 and O10": "2 P at 1.58 to 1.61 Å (131 to 139° apart)", "O3, O4, O5, O8 and O9": "1 P at 1.49 to 1.50 Å, 1 Na at 2.37 to 2.56 Å and 1 Eu at 2.42 to 2.48 Å", "O6 and O11": "1 P at 1.48 to 1.49 Å, 1 Eu at 2.36 to 2.39 Å and 1 Na at 2.99 to 3.20 Å", "O12": "1 P at 1.49 Å, 1 Eu at 2.41 Å and 1 Na at 2.74 Å"}, "shortest_distances_of_other_pairs_Å": {"Na–P": 2.96, "Na–Eu": 3.6}, "lowest_mixture_of_other_formulas": [{"formula": "EuP3O9", "space_group": "C222_1", "share_of_atoms": 0.722, "formation_energy_eV_per_atom": -2.577, "structure_is_from": "the Materials Project"}, {"formula": "NaPO3", "space_group": "P-1", "share_of_atoms": 0.278, "formation_energy_eV_per_atom": -2.407, "structure_is_from": "the Materials Project"}], "energy_above_that_mixture_meV_per_atom": -19}, "structure": {"cell": {"a": 7.198, "b": 13.083, "c": 12.135, "beta": 125.73}, "sites": [["Na", "4e", 0.0628, 0.2216, 0.0633], ["Eu", "4e", 0.463, 0.2185, 0.9767], ["P", "4e", 0.0077, 0.6016, 0.2569], ["P", "4e", 0.1129, 0.6148, 0.7365], ["P", "4e", 0.3447, 0.6285, 0.1962], ["P", "4e", 0.4312, 0.09, 0.6993], ["O", "4e", 0.0728, 0.5131, 0.7907], ["O", "4e", 0.0974, 0.6258, 0.167], ["O", "4e", 0.095, 0.1468, 0.8976], ["O", "4e", 0.1928, 0.6082, 0.4056], ["O", "4e", 0.2002, 0.1659, 0.2946], ["O", "4e", 0.2152, 0.6893, 0.85], ["O", "4e", 0.2962, 0.5801, 0.7095], ["O", "4e", 0.3271, 0.7118, 0.1066], ["O", "4e", 0.3455, 0.162, 0.5837], ["O", "4e", 0.3521, 0.5221, 0.134], ["O", "4e", 0.3633, 0.1094, 0.7922], ["O", "4e", 0.4732, 0.1323, 0.1553]], "relaxed_in": "r²SCAN", "before_relaxation": {"source": "a calculated one from the Materials Project", "space_group": "P2_1/c", "cell": {"a": 7.265, "b": 13.205, "c": 12.246, "beta": 125.88}, "sites": [["Na", "4e", 0.0651, 0.2217, 0.0646], ["Eu", "4e", 0.4635, 0.2181, 0.9763], ["P", "4e", 0.0059, 0.6012, 0.2563], ["P", "4e", 0.1136, 0.6149, 0.736], ["P", "4e", 0.3424, 0.6283, 0.1954], ["P", "4e", 0.4296, 0.0904, 0.6984], ["O", "4e", 0.0755, 0.5135, 0.7918], ["O", "4e", 0.0939, 0.6247, 0.1653], ["O", "4e", 0.0958, 0.1459, 0.8983], ["O", "4e", 0.1912, 0.6073, 0.4054], ["O", "4e", 0.2018, 0.1655, 0.2949], ["O", "4e", 0.216, 0.6896, 0.8492], ["O", "4e", 0.2968, 0.5802, 0.7089], ["O", "4e", 0.3245, 0.7112, 0.1055], ["O", "4e", 0.3434, 0.1616, 0.582], ["O", "4e", 0.3503, 0.5218, 0.1333], ["O", "4e", 0.3612, 0.1104, 0.7908], ["O", "4e", 0.4754, 0.1328, 0.1558]]}}, "notes_on_the_results": {"notes": ["The lowest orders that were compared lie within 1 meV per magnetic atom of each other, so in this method the crystal would order only below about 10 K, if at all, unless other pairs of spins couple more strongly.", "Through its 9 O, Na shares faces with 2 Eu, edges with 1 Eu and 3 P, and corners with 4 P. Through its 8 O, Eu shares faces with 2 Na, an edge with 1 Na, and corners with 8 P. Through their 4 O, P1 and P3 each share an edge with 1 Na, and corners with 1 Na, 2 Eu and 2 P (P–O–P 132 to 139°). Through its 4 O, P2 shares corners with 2 Na, 2 Eu and 2 P (P–O–P 131 to 139°). Through its 4 O, P4 shares an edge with 1 Na, and corners with 2 Eu and 2 P (P–O–P 131 to 132°).", "The relaxed crystal is itself among the listed phases, one from the Materials Project, and the Materials Project or the COD lists a sample in its space group.", "Its Eu has a moment of about 6 μB, which marks it as trivalent, or nearly so. The real trivalent ion has no moment in its ground state, since its orbital moment, which is left out here, cancels its spin. r²SCAN also puts its one empty majority-spin 4f level at or just above the Fermi level, which closes any real gap or makes it far too narrow.", "The magnetic order is undecided, since the lowest states are too close to rank with confidence.", "The band gap is direct, at Γ. Both edges of the gap belong to the majority spin."]}, "run_times": {"relaxation_and_ground_state": ["The learned potential PET-OMat, first guess at the structure, which DFT may not use (72 atoms): 24 s on 4 vCPUs (AMD EPYC).", "r²SCAN single point, 24 runs (spin-polarised): from 24 s (72 atoms, 12 k-points, light settings) to 3.3 min (72 atoms, 54 k-points) on 16 vCPUs (AMD EPYC), summing to 23 min.", "r²SCAN relaxation (72 atoms, 24 k-points, spin-polarised, 7 steps): 1.8 min on 16 vCPUs (AMD EPYC).", "r²SCAN single point with band energies, 2 runs (72 atoms, 54 k-points, spin-polarised): 72 s (bands at 7 k-points) and 2.6 min (bands at 76 k-points) on 16 vCPUs (AMD EPYC).", "Together these used 7.5 vCPU-hours."]}}